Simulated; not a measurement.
{"material": "Fd-3m ScNi₂(111) on R-3m PtCoO₂(0001)", "family": "joints between two conductors", "design": {"substrate": "PtCoO2", "film": "ScNi2", "fit": 1}, "method": "One abrupt interface between two stoichiometric slabs in vacuum, at 0 K, with the film strained to the substrate. Indices are on the axes of each space group's standard setting. Each crystal was relaxed beforehand in r²SCAN+rVV10 in VASP. The learned potential PET-MAD ranked its faces and endings, and with D3 chose the arrangement, and but for magnetic metals and some other magnets set the film's thinning and inner displacements and each slab's far face, which DFT holds as they are. r²SCAN+rVV10 in our DFT code (PAW, 480 eV, dipole correction) relaxed up to 6 Å on each side of the interface, and the same atoms of each slab alone, for up to three pairs of endings. The values are those of the pair with the highest work of separation less the cost of its two cuts, which is the potential's less what the bare slabs gain in DFT.", "check_against_measurements": {"summary": "The works were compared with published values for 30 pairs. The 6 pairs of solid elements, whose values rest on estimated surface energies, were 0.27 J/m² off (root mean square), but the 24 of a metal on a carbide, nitride or boride, mostly measured as liquid drops and then raised by 28% (the median by which the solid metals' calculated surface energies exceed their liquids' measured surface tensions), were 1.3 J/m² too high on average, and their differences hardly beat predicting none (1.15 against 1.26 J/m²). The work functions of 41 faces, nearly all of elements, were 0.31 eV off, and 0.11 eV too low on average. Works between other compounds, and the distance, are unchecked. About a fifth of the library was added after this comparison: most of its magnets, ordered alloys and semimetals, every crystal of over 24 atoms, and those with Pr, Nd or a noble gas.", "properties": {"work of separation": {"bar": "missed, with an error in a change of 1.18 J/m², against a bar of 0.45 and 1.44 for predicting no change", "least_change_taken_as_resolved": "1.45 J/m²"}, "contact potential": {"bar": "missed, with an error in a change of 0.41 eV, against a bar of 0.30 and 0.82 for predicting no change", "least_change_taken_as_resolved": "0.45 eV"}}}, "warnings": ["Nothing tests how far the two crystals would react in time, or whether this interface could be grown. Other faces, endings or oxygen contents can give very different values."], "substrate": {"formula": "PtCoO2", "space_group": "R-3m", "lattice_lengths_A": [2.815, 2.815, 17.819], "face": "(0001)", "cells_in_the_ending": 1, "outer_planes_before_relaxing": "Pt, O at 2.0 Å, Co at 3.0 Å", "on_the_relaxed_bare_face": "each element's outermost atom lies at a depth of 0.0 Å for Pt, 2.0 Å for O and 3.0 Å for Co", "bare_work_function_eV": 5.24}, "film": {"formula": "ScNi2", "space_group": "Fd-3m", "lattice_lengths_A": [6.838, 6.838, 6.838], "face": "(111)", "cells_in_the_ending": 1, "outer_planes_before_relaxing": "Sc, Ni at 0.5 Å, Sc at 1.0 Å, Ni₃ at 2.5 Å", "on_the_relaxed_bare_face": "each element's outermost atom lies at a depth of 0.0 Å for Sc and 0.5 Å for Ni", "note": "The lattice lengths are the unstrained crystal's, and the bare levels the strained film's.", "bare_work_function_eV": 3.79}, "fit": "1 cell of ScNi₂(111) on 3 of PtCoO₂(0001), with [1-10] along [10-10], in 20.6 Å² and 42 atoms; the film is strained by +0.9% and +0.9% in the plane and −0.5% along its normal", "values": {"work_of_separation_J_per_m2": 6.8, "shortest_distance_across_A": 2.56, "contact_potential_eV": -1.46}, "standard_errors": {}, "definitions": {"work_of_separation_J_per_m2": "The energy to part the interface into two relaxed slabs, with the film still strained.", "shortest_distance_across_A": "The shortest distance between an atom of the substrate and one of the film.", "contact_potential_eV": "The film's work function less the substrate's, on the bare faces that join."}, "search": ["the learned potential PET-MAD, with D3's dispersion, relaxed 48 placings of 6 pairs of endings, and has a work of separation of 6.51 J/m² for this one", "PtCoO₂ ends, before relaxing and in one cell of its face, in Pt, O at 2.0 Å, Co at 3.0 Å", "ScNi₂ ends, before relaxing and in one cell of its face, in Sc, Ni at 0.5 Å, Sc at 1.0 Å, Ni₃ at 2.5 Å"], "other_endings": ["in the same DFT with ScNi₂ ending in Ni₃, Sc at 1.5 Å, Ni at 2.0 Å, Sc at 2.5 Å, which ranks 1.10 J/m² behind: contact potential −0.49 eV and work of separation 5.69 J/m², with a bare work function of 4.76 eV for ScNi₂ and Ni–Pt nearest across (its joined cell's furthest atom, of Pt, moved 0.47 Å)", "in the same DFT with PtCoO₂ ending in O, Co at 1.0 Å, O at 1.9 Å, which ranks 1.83 J/m² behind: contact potential −4.10 eV and work of separation 5.00 J/m², with a bare work function of 7.89 eV for PtCoO₂ and Sc–O nearest across (its joined cell's furthest atom, of Sc, moved 0.38 Å)"], "bonding": "shortest distance across 2.56 Å (Sc–Pt, the film's atom first); contacts within 1.17 times their covalent radii and 0.7 Å of both atoms' shortest: Sc–Pt 29.1 per nm² at 2.56–2.83 Å, Ni–Pt 14.6 per nm² at 2.59 Å", "structure": {"cell_A": [[0.0, 4.876, 0.0], [-4.223, -2.438, 0.0], [0.0, 0.0, 35.84]], "symbols": "O Co O Pt O Co O Pt O Co O Pt O Co O Pt O Co O Pt O Co O Pt Ni Ni Ni Sc Ni Sc Ni Ni Ni Sc Ni Sc Ni Ni Ni Sc Ni Sc", "substrate_atoms": 24, "positions_from_the_learned_potential_A": [[-1.41, 0.81, 7.1], [-2.81, 1.62, 7.97], [-4.22, 2.44, 8.97], [-0.0, 4.88, 10.94], [-4.22, 2.44, 12.93], [-1.41, 0.82, 13.89], [-2.8, 1.63, 14.84], [-2.84, 1.52, 17.03], [-2.81, 3.25, 7.1], [-4.22, -0.81, 7.97], [-1.41, 2.44, 8.97], [-1.41, 2.44, 10.94], [-1.41, 2.44, 12.93], [-2.82, -1.62, 13.9], [-0.01, 1.61, 14.84], [-0.09, 1.7, 17.03], [-4.22, 0.81, 7.1], [-1.41, 4.06, 7.97], [-2.81, -0.0, 8.97], [-2.82, -0.0, 10.94], [-2.82, 0.0, 12.93], [-0.0, 3.25, 13.9], [-1.42, -0.8, 14.84], [-1.31, 4.11, 17.03], [-0.7, 4.46, 28.74], [-2.85, 0.82, 28.74], [-0.7, 2.06, 28.74], [-2.82, -1.62, 27.63], [-1.42, 0.82, 26.88], [-0.01, 3.26, 26.47], [-2.12, 2.05, 24.96], [-0.0, 0.82, 24.97], [-2.12, -0.4, 24.96], [-0.01, 3.26, 23.52], [-2.82, -1.62, 23.03], [-1.42, 0.82, 22.48], [-3.53, -0.38, 21.1], [-1.39, 3.25, 21.1], [-3.54, 2.03, 21.1], [-1.41, 0.82, 19.39], [-0.0, 3.26, 19.08], [-2.82, -1.62, 18.9]], "relaxed_positions_A": [[-1.41, 0.81, 7.1], [-2.81, 1.62, 7.97], [-4.22, 2.44, 8.97], [-0.0, 4.88, 10.94], [-4.22, 2.44, 12.94], [-1.41, 0.81, 13.9], [-2.81, 1.63, 14.86], [-2.84, 1.54, 17.04], [-2.81, 3.25, 7.1], [-4.22, -0.81, 7.97], [-1.41, 2.44, 8.97], [-1.41, 2.44, 10.94], [-1.41, 2.44, 12.94], [-2.82, -1.63, 13.91], [-0.01, 1.61, 14.86], [-0.06, 1.68, 17.04], [-4.22, 0.81, 7.1], [-1.41, 4.06, 7.97], [-2.81, -0.0, 8.97], [-2.82, -0.0, 10.94], [-2.82, -0.0, 12.94], [-0.0, 3.25, 13.91], [-1.42, -0.8, 14.86], [-1.33, 4.11, 17.05], [-0.7, 4.46, 28.77], [-2.84, 0.82, 28.77], [-0.7, 2.06, 28.77], [-2.82, -1.62, 27.66], [-1.41, 0.82, 26.91], [-0.01, 3.26, 26.5], [-2.12, 2.04, 25.0], [0.0, 0.82, 25.0], [-2.12, -0.4, 25.0], [-0.01, 3.25, 23.54], [-2.82, -1.62, 23.07], [-1.42, 0.81, 22.49], [-3.53, -0.38, 21.14], [-1.39, 3.24, 21.14], [-3.55, 2.01, 21.14], [-1.41, 0.82, 19.38], [-0.01, 3.25, 19.1], [-2.81, -1.63, 18.95]], "largest_force_eV_per_A": 0.038}, "run_times": ["structure search with the learned potential PET-MAD and D3 (42 atoms): 171 s on 16 vCPUs (AMD EPYC).", "r²SCAN+rVV10 relaxation of a slab in our DFT code, 7 runs (18 to 42 atoms): 33 to 124 s each on 16 vCPUs (AMD EPYC).", "r²SCAN+rVV10 single point of a slab in our DFT code, 7 runs (18 to 42 atoms): 29 to 110 s each on 16 vCPUs (AMD EPYC, Intel Xeon)."]}